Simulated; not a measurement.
{"formula": "Ni8GeSi2", "space_group": "Immm", "property": "optical response and colour of a metal", "method": {"name": "r²SCAN", "program": "dft", "known_error": "In our tests on 21 metals, its reflectance near 633 nm missed the measured one by 4 percentage points in the median, but by 19 to 28 in copper, TiN and AuAl₂, and in an earlier test by 38 in VN."}, "notes": ["The spectrum is that of independent particles, without local fields or spin–orbit coupling. The free electrons' damping isn't calculated, but taken as 0.1 eV. The transitions between bands are smeared by 0.1 eV, and their lifetimes, which would smooth peaks and dips, are left out.", "A reflectance is a flat surface's at normal incidence, and the colour is that of its mirror reflection in daylight. They and ε are means over polarisations. The film is free-standing and has that mean ε, and the sunlight is AM1.5G. The sphere is far smaller than the wavelength, and a value for a range is a mean over photon energy.", "The lowest plasmon is taken as the first energy at which ε₁ rises through zero with an ε₂ under 2, or under 5 if that zero is sharp. The strongest peak of energy loss can lie far higher. Over 8 eV ε₁ often grazes zero, so the plasmon can be many eV wide, and another zero could have counted. Its energy hasn't been tested against measurement."], "structure": {"cell": {"a": 3.634, "b": 6.264, "c": 10.668}, "sites": [["Ni", "4g", 0, 0.3023, 0], ["Ni", "4i", 0, 0, 0.1504], ["Ni", "8l", 0, 0.2241, 0.3369], ["Ge", "2b", 0, 0.5, 0.5], ["Si", "4j", 0.5, 0, 0.3145]], "relaxed_in": "r²SCAN", "starting_structure": "a calculated one from the Alexandria database"}, "values": {"unscreened_plasma_energy_of_free_electrons_eV": 3.5, "least_unscreened_plasma_energy_over_polarisations_eV": 2.83, "polarisation_of_plasmon_and_onset": "along b", "lowest_plasmon_eV": 19.13, "interband_onset_eV": null, "reflectance_percent": {"450 nm": 48, "550 nm": 61, "633 nm": 65, "650 nm": 66}, "permittivity_at_633_nm": {"ε1": -10, "ε2": 18}, "interband_ε2": {"0.5 eV": 75, "0.75 eV": 67, "1 eV": 52, "1.25 eV": 41, "1.5 eV": 31, "2 eV": 17, "3 eV": 8.4, "5 eV": 7.6}, "plasmonic_quality_−ε1/ε2_at_633_nm": 0.58, "colour_CIELAB": {"L*": 82, "a*": 0, "b*": 12, "C*": 12}, "sunlight_absorbed_by_an_opaque_piece_percent": 36, "daylight_through_a_10_nm_film_percent": 30, "width_of_hyperbolic_range_eV": 0.0, "absorption_of_a_small_sphere_in_water_um2_per_um3": {"400 to 700 nm": 23, "700 to 1350 nm": 4.0}, "mean_interband_ε2_from_800_to_2500_nm": 51}, "ground_state": {"method": "r²SCAN", "program": "dft", "energy_above_hull_meV_per_atom": 32, "magnetic_order": "none"}, "notes_on_the_results": {"notes": ["The free electrons' plasma energy is 3.50 eV (2.8 along a, 4.0 along b and 3.6 along c). The plasmon is given for light polarised along b, where the crystal conducts best. That polarisation's ε₁ first rises through zero at 3.21 eV, but with an ε₂ of 8.4 that is too damped to count as a plasmon. The lowest zero that is sharp, or has little loss, is the plasmon at 19.13 eV.", "For light polarised along b, the ε₂ of the transitions between bands is already over 1 at 0.3 eV, the lowest energy that is looked at, so no onset is given. A clear window, in which it stays under 1 just above the plasmon, is looked for only where the plasmon lies under 5 eV.", "At 633 nm, depending on the polarisation, it reflects 65% along a, 63% along b and 68% along c, a contrast of 4 points by the unrounded values.", "The absorption of a small sphere of it in water has no strong, clear peak between 0.5 and 5 eV, but rises to 49 μm² per μm³ by 5 eV. The sphere's plasmon needs ε₁ near −3.5 and a small ε₂.", "From 7.29 eV to 8 eV, the highest that is looked at, ε₁ is negative for one polarisation and positive for another, and that is the widest of several such stretches. But to count as hyperbolic it has to be larger in size than ε₂ in both, and no such range is 0.05 eV wide. Within that stretch it comes nearest at 7.68 eV, where ε is 0.51 + 5.4i along a, 0.72 + 5.9i along b and −0.66 + 5.6i along c."]}, "run_times": {"this_property": ["r²SCAN single point with independent-particle optics (11 atoms, 480 k-points, 240-point k-mesh for the optics, 166 bands, k·p interpolation between the k-points): 2.4 min on 4 vCPUs (AMD EPYC)."]}}